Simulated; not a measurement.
{"property": "XPS core-level shifts at a defect", "host": "Hf₀.₅Zr₀.₅O₂ in hafnia's polar orthorhombic form, with Hf and Zr in alternate (001) planes", "formula": "HfZrO4", "space_group": "Pc", "defect": "La on a site of Zr next to Y on a site of Hf", "symbol": "La_Zr–Y_Hf(0)", "charge": 0, "series": ["Core-level shifts of Y in Hf₀.₅Zr₀.₅O₂ in hafnia's polar orthorhombic form, with Hf and Zr in alternate (001) planes", "Core-level shifts of the host's atoms around a guest on a site of Zr next to Y on a site of Hf in Hf₀.₅Zr₀.₅O₂ in hafnia's polar orthorhombic form, with Hf and Zr in alternate (001) planes"], "method": "Every value is calculated by DFT, and not measured, in the plane-wave PAW program VASP 6.6.1. The cell has 144 sites, on a lattice from r²SCAN in our DFT code, with one mean-value k-point, a cutoff of 410 eV and the PAW files Hf_sv_GW, La, O, Y_sv and Zr_sv. The start is the lowest state of this charge in an earlier search of many sites, shapes and spins, in r²SCAN and HSE06. Its relaxation is in the meta-GGA r²SCAN, as a closed shell. That state's bonds, charges and core levels are used to choose at most three atoms, within 5.5 Å of the defect. On that structure, r²SCAN, the screened hybrid HSE06 and the GGA PBEsol give each one's binding energy as the difference of two total energies (ΔSCF), without and with a whole core hole. Its electron leaves the cell, the valence electrons relax, and the atoms and the other core electrons are held. The hole has no spin, and there is no spin–orbit coupling. Such an energy holds a constant of the PAW file, so only its shift is given, from a reference in the same supercell. Our own code aligns each cell with the perfect one by its far atoms' core levels, and takes out the potential of a charged defect's images, as Kumagai and Oba's point charges (Phys. Rev. B 89, 195205) in the crystal's calculated static permittivity. Bader charges are from critic2, with the smooth valence density summed in the whole density's basins, so they can differ from all-electron ones. The warm-ups start from neutral atoms' density, which in a charged cell draws a harmless warning from VASP's mixer (BRMIX).", "definitions": "A positive shift is to a higher binding energy. It's that between two peaks of one sample, with one Fermi level, in the limit of few defects. A defect that moves the Fermi level also moves all the peaks together, which isn't counted. A charged defect's own potential is counted, with no screening by free carriers or by a nearby defect of the other sign. The initial-state part is from the Kohn–Sham core level in the ground state, and the screening part is the rest, which is negative where the electrons screen the hole better than at the reference. The final state is the one that an SCF with a closed shell reached, and there are no satellites, widths or intensities. Few atoms lie beside a dilute defect, so a shift doesn't show that its peak could be seen. A small v is a vacancy.", "lab_check": "This method missed its lab check, whose mark was a mean miss of 25%. On 36 shifts of a host's atom with one or two known bonds changed, r²SCAN's mean miss was 0.63 eV, or 56% of the measured shifts' mean size (59% in HSE06 and 52% in PBEsol). Of the 34 that were measured at 0.3 eV or more, it gave 33 the right sign and 1 almost no shift, but it gave the smaller shift of Si–H in silicon the wrong sign. All are lines of O, C, Si, Ge or As, so no metal's line was checked, and none was measured at a lone defect in a bulk crystal. They are of the same bond at a surface, at an interface or in a film, where its strain, screening and charge differ. Our shift was too large in 13 of the 14 where our defect was charged (mostly O–H), and too small in 15 of the 22 where it was neutral. On 6 shifts between two forms of a guest, mostly in heavily doped or implanted samples, r²SCAN's mean miss was 2.55 eV (89%), with every sign right. Most of that miss is from two shifts in SiO₂ between forms of opposite charge, which it made about 2.5 times too large.", "known_error": "In our tests in r²SCAN, a cell about twice as large moved 35 shifts at 16 charged defects by a mean 0.02 eV (1.5% of their mean size) and at most 0.08, and 12 shifts at 6 neutral ones by a mean 0.04 eV (6%) and at most 0.15, at a deep defect in silicon. A cutoff of 600 eV with harder PAW files for the light elements moved 20 shifts by a mean 0.01 eV (0.7%). Like atoms' core levels in the perfect cells differ by up to 0.04 eV, and mostly by under 0.01, so a shift of under 0.1 eV means little. Searching 61 defects again, with three times the random moves, found a lower state at 7 of their 183 stable charges (4%).", "notes": ["La's own line isn't given, as charge that falls into its 4f shell splits that line."], "lines": [{"line": "Y 3d", "atom": "Y2", "which": "the defect's own Y", "neighbours_in_r²SCAN": "7 O at 2.20 to 2.34 Å", "Bader_charge_in_r²SCAN_e": 2.23, "against": "the line of Y_Hf(-1) in the same crystal", "shift_eV": {"r²SCAN": 0.2, "HSE06": 0.21, "PBEsol": 0.2}, "agreement_between_methods": "The three methods agree on the sign. They span 0.01 eV, or 5% of their mean size.", "parts_in_r²SCAN_eV": {"initial_state": 0.2, "screening": 0.0}, "alignment_and_images_included_in_r²SCAN_eV": 0.2, "reference_sites_in_r²SCAN": [{"neighbours": "7 O at 2.16 to 2.35 Å", "Bader_charge_e": 2.24}]}, {"line": "O 1s", "atom": "O6", "which": "the O whose bonds the defect changes most, or one of several such, which is on or near a site of its own, 2.3 Å from the nearest part of the defect", "neighbours_in_r²SCAN": "1 Hf at 2.06 Å, 1 Zr at 2.15 Å, 1 La at 2.27 Å and 1 Y at 2.29 Å", "Bader_charge_in_r²SCAN_e": -1.33, "against": "the line of O on the same kind of site in the perfect crystal", "shift_eV": {"r²SCAN": -0.38, "HSE06": -0.42, "PBEsol": -0.34}, "shift_from_the_mean_line_of_all_its_sites_eV": {"r²SCAN": -0.16, "HSE06": -0.18, "PBEsol": -0.11}, "agreement_between_methods": "The three methods agree on the sign. They span 0.08 eV, or 21% of their mean size.", "parts_in_r²SCAN_eV": {"initial_state": -0.43, "screening": 0.05}, "alignment_and_images_included_in_r²SCAN_eV": 0.02, "reference_sites_in_r²SCAN": [{"share": 0.25, "neighbours": "2 Hf at 2.12 to 2.24 Å and 2 Zr at 2.15 to 2.26 Å", "Bader_charge_e": -1.34, "shift_from_the_mean_eV": 0.21}, {"is_this_atom's": true, "share": 0.25, "neighbours": "2 Hf at 2.13 to 2.25 Å and 2 Zr at 2.13 to 2.26 Å", "Bader_charge_e": -1.34, "shift_from_the_mean_eV": 0.23}, {"share": 0.25, "neighbours": "2 Hf at 2.04 to 2.13 Å and 1 Zr at 2.17 Å", "Bader_charge_e": -1.32, "shift_from_the_mean_eV": -0.22}, {"share": 0.25, "neighbours": "2 Zr at 2.04 to 2.16 Å and 1 Hf at 2.13 Å", "Bader_charge_e": -1.32, "shift_from_the_mean_eV": -0.22}]}, {"line": "Zr 3d", "atom": "Zr17", "which": "the Zr whose bonds the defect changes most, or one of several such, which is on or near a site of its own, 3.5 Å from the nearest part of the defect", "neighbours_in_r²SCAN": "8 O at 2.00 to 2.51 Å", "Bader_charge_in_r²SCAN_e": 2.65, "against": "the line of Zr in the perfect crystal", "shift_eV": {"r²SCAN": 0.03, "HSE06": 0.05, "PBEsol": 0.01}, "agreement_between_methods": "The three methods agree that it's within 0.1 eV of zero. They span 0.04 eV.", "parts_in_r²SCAN_eV": {"initial_state": 0.0, "screening": 0.03}, "alignment_and_images_included_in_r²SCAN_eV": 0.02, "reference_sites_in_r²SCAN": [{"neighbours": "7 O at 2.04 to 2.26 Å", "Bader_charge_e": 2.67}]}], "structure_in_r²SCAN": {"shape": "One La lies on a 7-fold site of Zr, with 8 O at 2.27 to 2.69 Å. One Y lies on a 7-fold site of Hf, with 7 O at 2.20 to 2.34 Å. Those two atoms are 3.77 Å apart. Of the host's other atoms, these have drawn together: O–O from 2.53 to 1.49 Å and Zr–O from 3.23 to 2.31 Å.", "largest_force_eV_per_Å": 0.03, "triplet_above_the_closed_shell_at_this_structure_and_k_point_eV": 3.29, "nearest_and_most_shifted_atoms": {"columns": "atom, x, y and z (Å from the defect's middle), Bader charge (e), and initial-state shift (eV; O 1s, Y 3d and Zr 3d) from its own site in the perfect crystal, or for one of the defect's own atoms from its reference", "rows": ["La1 -1.386 -0.121 -1.274 +2.16 –", "Y2 1.386 0.122 1.274 +2.23 +0.20", "O3 0.279 -1.517 0.306 -1.35 +0.14", "O4 -0.050 1.165 2.578 -1.35 -0.24", "O5 1.997 -0.943 3.155 -1.34 -0.19", "O6 -0.124 1.273 -0.003 -1.33 -0.43", "O7 2.584 1.503 -0.078 -1.37 -0.20", "O8 2.699 1.504 2.549 -1.35 -0.20", "O9 2.979 -1.220 0.211 -1.37 +0.35", "O10 -3.373 -1.013 -2.132 -1.31 -0.16", "O11 -2.216 -1.007 0.765 -1.30 -0.35", "O12 0.140 1.177 -2.664 -1.33 -0.19", "O13 -2.662 1.517 -2.621 -1.34 -0.38", "O14 -2.818 1.446 0.031 -1.32 -0.23", "O15 -0.391 -2.394 -2.143 -0.74 +3.15", "O16 -0.652 -1.590 3.027 -1.33 +0.02", "Zr17 1.473 -2.455 -1.034 +2.65 +0.00", "O18 -0.042 -3.796 -2.512 -0.75 +2.84", "O19 -2.804 -3.601 -5.161 -1.34 +0.28"]}, "references": {"Y_Hf(-1)": "One Y lies on a 7-fold site of Hf, with 7 O at 2.16 to 2.35 Å."}, "primitive_cell_Å": ["0.0000 5.0511 0.0000", "-0.0077 0.0000 5.0781", "5.2654 0.0000 -0.0080"], "supercell_matrix": [[-2, 1, -1], [1, -2, -1], [-1, -2, 1]], "nearest_image_Å": 12.5}, "run_times": ["r²SCAN relaxation in VASP, with core levels and a triplet's single point, 2 runs (144 atoms): 928 to 1,529 s each on 16 vCPUs (AMD EPYC).", "r²SCAN relaxation of the perfect cell in VASP, with core levels (144 atoms): 748 s on 16 vCPUs (AMD EPYC).", "r²SCAN single point in VASP, and its Bader charges in critic2, 3 runs (144 atoms): 177 to 349 s each on 16 vCPUs (AMD EPYC, Intel Xeon).", "r²SCAN single points without a core hole and with each, in VASP, from a semilocal warm-up, 4 runs (144 atoms): 470 to 3,173 s each on 16 vCPUs (AMD EPYC, Intel Xeon).", "HSE06 single point without a core hole, in VASP, from a semilocal warm-up, 3 runs (144 atoms): 1,276 to 2,455 s each on 16 vCPUs (AMD EPYC).", "HSE06 single point with a core hole, in VASP, from a semilocal warm-up, 9 runs (144 atoms): 953 to 2,361 s each on 16 vCPUs (AMD EPYC, Intel Xeon).", "PBEsol single points without a core hole and with each, in VASP, from a semilocal warm-up, 4 runs (144 atoms): 399 to 1,206 s each on 16 vCPUs (AMD EPYC).", "PBEsol single point without a core hole, in VASP, from a semilocal warm-up (144 atoms): 122 s on 16 vCPUs (AMD EPYC)."]}